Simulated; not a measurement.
{"film": "amorphous In–Ga oxide (In:Ga = 1:2)", "defect": "one H in an oxygen vacancy", "method": "Plane-wave PAW DFT in VASP 6.6.1, with the potentials In_d, Ga_d_GW, Zn, O and H, at 450 eV, in a periodic amorphous cell of about 72 metal atoms, made self-consistent at the one k-point (¼, ¼, ¼). Each run begins with a rough one in PBEsol, which in a charged cell gives a BRMIX warning, as it starts from neutral atoms. Every run is a single point at a structure that r²SCAN relaxed in our DFT code, in a cell that a learned potential had quenched. A defect's structure is a minimum from a search about one site. It needn't be the lowest there, nor its charge the stable one. The cell has one defect for about 100 O, and a uniform background cancels any charge. Its O are matched to the perfect film's by the least movement, which also names any vacant site, and a distance from the defect is from the nearest of that site and its H. r²SCAN and LAK are meta-GGAs, and HSE06 is a screened hybrid. A shift is a core electron's binding energy, as XPS sees it, less its element's mean in the perfect cell. An initial-state shift has no hole, and is that of the depth of r²SCAN's 1s level, for the metals too. A shift with the hole comes from the cost in total energy of taking an electron from one atom's O 1s, In 3d, Ga 2p or Zn 2p shell and out of the cell, while the valence electrons relax, without spin, and the atoms and the other core electrons are held. That cost less the 1s level's depth is set against its mean over eight O, or two atoms of that metal, drawn at random from the perfect cell, and the difference is added to the initial-state shift. A defect's cell is aligned with the perfect one on the levels of the half of the atoms that lie furthest from the defect. The atoms described are any hydroxyl's O, the nearest metal to any H on metal and, where electrons are trapped, the nearby metal or pair of metals whose spheres gain most s electrons in r²SCAN. Beside an H, those must also match the metals that hold the electrons in our DFT code. If that leaves no O or no metal, the most changed one is added, which is that within 4 Å whose 1s level the defect moves most, up or down. In, Ga and Zn count as bonded to O within 2.65, 2.35 and 2.5 Å, and to H within 2.45, 2.2 and 2.25, and H to O within 1.3.", "film's_making": "The film is modelled by 8 cubic, periodic and stoichiometric cells of 180 atoms, with no surface and no hydrogen of their own. A learned potential cooled each from a melt, at 10 K/ps from 1,900 to 700 K, at no pressure. r²SCAN relaxed the cells to zero pressure, though a cube keeps a shear stress of about 1 GPa, and aged them: it put a vacancy (neutral, and +2) or a proton at each O, or a hydride beside each metal atom, relaxed, undid that and relaxed again, and kept any form that was over 0.04 eV lower with no O–O or metal–metal bond. A wider search can still find lower ones. A sputtered or ALD film isn't made so, and its structure may differ.", "known_errors": "An initial-state shift can have the wrong sign beside a defect: in our first 450 or so defects, r²SCAN's hole added 0.4 to 1.0 eV at a hydroxyl, and took 0.3 to 1.0 eV from a metal with trapped electrons, 0.2 ± 0.1 from a hydride's metal and 0.1 ± 0.2 from an O beside a vacancy. Beside a charged defect that was alone, with no free carriers, the shifts would be roughly 0.2 eV higher for each positive charge and lower for each negative one, which can be 100% of them, and that isn't added. The few drawn atoms leave the zero of the shifts with a hole unsure by about 0.04 eV, or 8% of a shift of 0.5 eV. In five defects' cells, a cutoff of 600 eV or four k-points moved r²SCAN's shifts by at most 0.01 eV, or 2% of their mean size. Between gases, such shifts were within about 5% of those of PySCF with all electrons, though each metal had only two or three gases. No larger cell was tried, and no second code has repeated a film.", "lab_check": "Against hydroxyls' measured O 1s shifts in eight crystalline hydroxides and oxyhydroxides, r²SCAN's were 14% (0.16 eV) off on average, mostly too small, which passes our bar of 25%. LAK's and HSE06's were 12% off. In amorphous InGaZnO₄, ZnGa₂O₄ and ZnAl₂O₄, seven separations of O 1s from a metal's line, less the same in that metal's own oxide, were 92% (0.23 eV) off in r²SCAN, which misses that bar, though the sources themselves scatter by 0.1 to 0.3 eV. The shifts of metal–metal bonds in GaSe and InSe had the right sign and were 33% too small, but are too few for a test. No shift at a vacancy or a hydride was checked.", "series": "XPS shifts: single H atoms in oxygen vacancies in amorphous In–Ga oxide (In:Ga = 1:2)", "cell": {"name": "cell 2, site 159", "atoms_with_no_defect": "In24 Ga48 O108", "side_Å": 13.1, "film's_density_g/cm³": 5.82}, "charge": "−1", "hydrogen_is": "H on metal", "metals_about_the_vacant_site_in_the_perfect_film": "In4", "atoms_within_4_Å_of_the_defect_or_described_below,_by_their_numbers_in_this_cell,_xyz_in_Å": "the vacant site: 0.50 0.85 -0.20; H 179: 0.00 0.00 0.00; In 6: -0.60 -1.49 0.74; In 17: 1.94 1.36 -1.56; In 22: -1.03 0.79 -1.65; In 20: 0.61 2.93 0.46; O 79: -1.29 2.11 -0.04; O 104: 0.06 -1.11 -2.40; O 146: -2.21 -0.92 -1.19; O 142: 1.49 -2.18 0.65; O 133: -0.43 -0.62 2.69; O 138: 2.69 0.39 1.48; O 75: 0.31 1.61 -3.06; O 82: 3.20 -0.57 -1.30; Ga 43: 3.01 -1.15 0.48; O 110: -2.76 -1.33 1.53; In 15: 1.52 -0.13 3.17; O 84: -0.79 -3.43 -0.01; O 96: 3.59 2.48 -0.81; O 100: 2.19 3.42 1.70; Ga 29: -1.42 -2.16 -2.57; Ga 26: -2.32 2.61 1.36; O 105: -0.77 3.21 2.37; Ga 34: -2.18 -0.23 3.15; Ga 42: -3.70 -1.03 -0.02; In 23: 3.91 2.11 1.18; O 167: 0.08 4.77 -0.58; Ga 25: 1.14 -3.82 -0.19", "about_this_form": ["A wider search in r²SCAN has since found a lower form at this site and charge.", "Its H is bonded as at charge +1, and metals nearby trap the two further electrons. Except in Ga-rich films with no In, such forms nearly always lie over their site's form at +1 in HSE06, even with the Fermi level at the conduction edge."], "atoms": [{"line": "O 1s of atom 146", "is": "the most changed O within 4 Å", "neighbours_(and_how_many_O_each_metal_has)": "Ga at 1.89 Å (4 O), Ga at 2.02 Å (5 O), In at 2.14 Å (5 O), In at 2.57 Å (5 O), In at 2.60 Å (6 O)", "from_the_defect_Å": 2.68, "in_the_perfect_film": "Ga at 1.92 Å (4 O), In at 2.11 Å (5 O), In at 2.14 Å (6 O), Ga at 2.23 Å (6 O)", "moved_from_there_Å": 0.47, "initial-state_shift_in_r²SCAN_eV": -0.18, "of_which_the_change_from_the_perfect_film_eV": -0.52, "shift_with_the_hole_eV": {"r²SCAN": -0.32, "LAK": -0.33, "HSE06": -0.33}}, {"line": "In 3d of atom 6", "is": "the nearest metal to an H on metal", "neighbours": "O at 2.08, 2.14, 2.20, 2.30 and 2.57 Å; H at 1.77 Å; nearest metal Ga at 3.05 Å", "from_the_defect_Å": 1.77, "in_the_perfect_film": "O at 2.09, 2.10, 2.14, 2.23, 2.29 and 2.62 Å; nearest metal Ga at 3.12 Å", "moved_from_there_Å": 0.48, "initial-state_shift_in_r²SCAN_eV": -0.14, "of_which_the_change_from_the_perfect_film_eV": -0.45, "shift_with_the_hole_eV": {"r²SCAN": -0.34, "LAK": -0.35, "HSE06": -0.38}}, {"line": "In 3d of atom 17", "is": "a metal with a share of the trapped electrons", "neighbours": "O at 2.13, 2.23, 2.32 and 2.64 Å; nearest metal In at 2.88 Å", "from_the_defect_Å": 2.04, "in_the_perfect_film": "O at 2.11, 2.14, 2.15, 2.21, 2.33 and 2.38 Å; nearest metal In at 3.10 Å", "moved_from_there_Å": 0.8, "s_electrons_gained_in_r²SCAN": 0.21, "initial-state_shift_in_r²SCAN_eV": 0.55, "of_which_the_change_from_the_perfect_film_eV": 0.19, "shift_with_the_hole_eV": {"r²SCAN": -0.04, "LAK": -0.02, "HSE06": -0.06}}, {"line": "In 3d of atom 20", "is": "a metal with a share of the trapped electrons", "neighbours": "O at 2.07, 2.13, 2.18 and 2.37 Å; nearest metal In at 2.88 Å", "from_the_defect_Å": 2.19, "in_the_perfect_film": "O at 2.01, 2.09, 2.20, 2.23 and 2.26 Å; nearest metal Ga at 3.04 Å", "moved_from_there_Å": 0.19, "s_electrons_gained_in_r²SCAN": 0.08, "initial-state_shift_in_r²SCAN_eV": 0.14, "of_which_the_change_from_the_perfect_film_eV": -0.23, "shift_with_the_hole_eV": {"r²SCAN": -0.43, "LAK": -0.49, "HSE06": -0.46}}], "other_atoms_within_4_Å": {"columns": "the atom (and its neighbours), its distance from the defect in Å, its initial-state shift in r²SCAN, and the change in that from the perfect film, in eV", "rows": ["In 22 (5 O and 1 H, was 5 O) 2.10 -0.23 -0.04", "O 79 (In2Ga) 2.19 -0.50 -0.12", "O 104 (In2Ga) 2.65 -0.66 -0.13", "O 142 (InGa2) 2.72 -0.23 -0.38", "O 133 (In2Ga) 2.79 -0.12 -0.34", "O 138 (In2Ga) 2.80 0.12 0.14", "O 75 (In2Ga) 2.96 -0.38 -0.39", "O 82 (InGa2) 3.24 0.58 -0.04", "Ga 43 (4 O) 3.26 0.09 -0.07", "O 110 (In2Ga2) 3.42 0.22 0.21", "In 15 (5 O) 3.52 -0.21 -0.07", "O 84 (In2Ga, was In2Ga2) 3.52 -0.23 -0.47", "O 96 (In2Ga) 3.55 -0.39 -0.47", "O 100 (In2Ga) 3.61 -0.56 -0.30", "Ga 29 (5 O, was 6 O) 3.64 0.09 -0.47", "Ga 26 (4 O) 3.67 -0.25 -0.17", "O 105 (In2Ga2) 3.71 0.46 -0.19", "Ga 34 (5 O) 3.83 0.10 -0.02", "Ga 42 (4 O) 3.84 -0.10 -0.13", "In 23 (5 O) 3.89 -0.17 -0.16", "O 167 (InGa2) 3.96 0.42 -0.07", "Ga 25 (5 O) 3.99 -0.09 -0.25"]}, "initial-state_shifts_in_r²SCAN_of_the_cell's_107_O": {"mean_change_from_the_perfect_film_of_the_14_within_4_Å_eV": -0.22, "greatest_eV": {"here": 1.14, "at_the_same_sites_in_the_perfect_film": 0.82}, "number_over_+0.8_eV": {"here": 1, "at_the_same_sites_in_the_perfect_film": 1}}, "rough_addition_to_the_shifts_beside_the_defect_if_it_were_alone,_with_no_background_or_free_carriers,_as_a_point_charge_in_the_film's_calculated_static_permittivity_eV": -0.2, "mean_seconds_for_one_hole_on_16_vCPUs,_with_the_last_two_starting_from_r²SCAN's_orbitals": {"the start in PBEsol": 286, "r²SCAN": 470, "LAK": 635, "HSE06": 3014}, "run_times": ["r²SCAN ground state, with core levels and field gradients, in VASP, 2 runs (180 atoms): 780 to 854 s each on 16 vCPUs (AMD EPYC).", "single points with a core hole in r²SCAN, then LAK, then HSE06, in VASP, 4 runs (180 atoms): 3,308 to 5,428 s each on 16 vCPUs (AMD EPYC).", "LAK ground state, with core levels and field gradients, in VASP (180 atoms): 1,411 s on 16 vCPUs (Intel Xeon).", "HSE06 ground state, with core levels and field gradients, in VASP (180 atoms): 3,354 s on 16 vCPUs (AMD EPYC)."]}